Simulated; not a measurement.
{"formula": "LaCo2B6", "space_group": "Immm", "property": "orbital make-up of the electronic states", "method": {"name": "r²SCAN, with Löwdin's projections of the states", "program": "our DFT code", "known_error": "In our tests on 61 crystals, our DFT code and VASP agreed within 0.05 eV on a centre and 1 point on a share nine times in ten, but another choice of orbitals often changes a share by 10 to 60% of itself, and typically moves a centre by 0.1 eV, or by 0.3 for an early metal's d and 0.7 for a metal's p."}, "notes": ["Our DFT code projects the states on free atoms' orbitals, made orthogonal by Löwdin's method, and our own script averages over energy, so counts and shares are approximate.", "A shell's centre is the mean energy of the middle 80% of its filled states, over all its element's atoms, and its marks are the means around their 10% and 90% points. Its count includes its share of the bonds, so a formally empty shell has one too.", "Energies are from the Fermi level, and states are counted down to −12 eV, or −17 for La 5d and B 2p. A shell may have gaps between its marks, so its centre is a mean and needn't be a level. Weight in a distant band can pull a mark far out, and the centre too.", "Densities of states are of both spins, and are converged to about 5%, except beside narrow peaks and in dips. Those at the Fermi level are averaged over about 0.1 eV, so beside a steep edge they take in its tail.", "The rest of the states lies in shells that aren't named, such as most elements' outer s, or in no orbital, as between the atoms. Most metals' empty p shells aren't projected on, so their neighbours' counts and shares take in part of that weight.", "The d shell of La is wide enough to take in part of the neighbours' states, so its weight in the filled states and at the Fermi level can be too high.", "The f shell of La is empty in the free atom, so its count is mixed in from other states, and its weight in the filled states and at the Fermi level depends much on the projection.", "The remaining notes are on the crystal's structure and ground state.", "r²SCAN puts the magnetic metals Cr, Fe and Co too low in energy beside many of their compounds, so one that has been made can seem unstable, most of all where that element is among its competing phases."], "values": {"filled_shells": {"La 5d": {"electrons_per_atom": 2.0, "centre_eV": -4.6, "lower_mark_eV": -11.0, "upper_mark_eV": -1.2}, "La 4f": {"electrons_per_atom": 0.3, "centre_eV": -2.19, "lower_mark_eV": -6.8, "upper_mark_eV": -0.3}, "Co 3d": {"electrons_per_atom": 7.8, "centre_eV": -2.48, "lower_mark_eV": -5.2, "upper_mark_eV": -0.7}, "B 2p": {"electrons_per_atom": 2.5, "centre_eV": -5.13, "lower_mark_eV": -10.3, "upper_mark_eV": -1.6}}, "states_at_the_fermi_level_per_eV_per_atom": 0.3, "mean_states_per_eV_per_atom_in_ranges_from_the_fermi_level": {"−1.5 to 0 eV": 0.5, "−0.3 to 0 eV": 0.36, "0 to 0.3 eV": 0.3, "0 to 1.5 eV": 0.31}, "shares_at_the_fermi_level_percent": {"Co 3d": 56, "B 2p": 32, "La 5d": 5, "La 4f": 3, "the rest": 3}, "states_at_the_fermi_level_per_eV_per_atom_of_its_element": {"La 5d": 0.15, "La 4f": 0.078, "Co 3d": 0.76, "B 2p": 0.14}}, "structure": {"cell": {"a": 3.166, "b": 6.365, "c": 8.263}, "sites": [["La", "2a", 0, 0, 0], ["Co", "4j", 0.5, 0, 0.3387], ["B", "4h", 0, 0.1378, 0.5], ["B", "8l", 0, 0.2307, 0.3035]], "relaxed_in": "r²SCAN", "starting_structure": "a calculated one from the Alexandria database"}, "ground_state": {"method": "r²SCAN", "program": "our DFT code", "energy_above_hull_meV_per_atom": 113, "magnetic_order": "none"}, "notes_on_the_results": {"notes": ["Within 1.5 eV of the Fermi level the density of states, per eV and atom and averaged over about 0.1 eV, is highest (0.75) at −1.15 eV. Within 1.5 eV of the Fermi level it is lowest (0.19) at +1.00 eV."]}, "run_times": {"this_property": ["Our DFT code, r²SCAN single point with density of states (9 atoms, 12×12×12 k-mesh, 23×23×23 k-mesh for the density of states): 34 s on 16 vCPUs (AMD EPYC)."]}}